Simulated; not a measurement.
{"material": "Co₂B on α-Ga₂O₃(0001)", "family": "contacts to zinc oxide and gallium oxide", "design": {"semiconductor": "alpha-Ga2O3", "face": "(0001)", "contact": "Co2B"}, "name": "Co₂B on α-Ga₂O₃(0001)", "semiconductor": "alpha-Ga2O3", "semiconductor_face": "(0001)", "contact": "Co2B", "contact_structure": "relaxed from COD 1511063", "contact_space_group": "I4/mcm", "spin": "parallel moments", "terminating_element": null, "segregated_element": null, "method": "Periodic cells of alternating semiconductor and contact, each with two interfaces and its own orientation of the contact, which takes the strain. The learned potential PET-MAD chose each cell's endings and arrangement. Our DFT code then relaxed all but the semiconductor's middle in r²SCAN (PAW, 480 eV). A barrier joins r²SCAN's Fermi level to the bulk's HSE06 band edges through the electrostatic potential in that middle, with spin–orbit coupling in the valence edge. It and the interface energy are means of the cell's two interfaces. The interface energy is against the bulk semiconductor and the strained contact, whose strain energy is the learned potential's, at the chemical potentials given, which are in the middle of any range that is left free, and against the pure element for any added atoms. That with no reservoir has each cell at the potentials that favour it least, of those that the two crystals allow. A relaxation has settled once its forces are under 0.12 eV/Å and the next step promises under 0.03 eV, or once they are under 0.35 eV/Å and two steps have gained under 0.03 eV.", "check_against_measurements": {"summary": "This method failed its comparison with measurements on such contacts. Against published electron barriers of 28 contacts on ZnO and β-Ga₂O₃, it was 0.57 eV off (root mean square), and 0.28 eV too low on average. The difference between two contacts was 0.75 eV off, which is worse than the 0.25 eV of predicting none, as it makes barriers vary with the metal far more than measured ones do. Compounds and interface energies are unchecked. That comparison came before the search was made to favour stoichiometric faces, and a rerun of most of its cases was still worse than predicting none. The calculated gaps of ZnO and β-Ga₂O₃ are only 2.50 and 4.19 eV, against a measured 3.35 (as quoted in Allen's thesis, University of Canterbury, 2008) and 4.88 (as quoted by Mock et al., Physical Review B 96, 245205, 2017), so hole barriers are probably too low. So these values are this method's, and aren't known to be a real contact's.", "properties": {}}, "notes": ["with one cell, the barrier is that of the arrangement found, and another search could give a different one", "every interface is clean and at 0 K; the search lets the outer 3 to 4 Å of each crystal mix, which for a reactive metal can take up most or all of the contact, as that may be only 11 Å thick", "the search is short and can miss the lowest arrangement, and the barriers have no image lowering or band bending", "the k-mesh is shifted to leave out the zone's centre, so states at a band's very edge aren't sampled; a negative barrier means that the Fermi level lies in the band, and its size is rough", "VASP supplied the band edges' small steps from the k-mesh to the true extrema, and the spin–orbit shift", "in choosing the cells, any more or less O than a stoichiometric face has was priced at whichever end of the semiconductor's range of chemical potentials favours it least", "the learned potential has no spin; in r²SCAN the moments were set parallel and no other order was tried, though the real crystal may be antiferromagnetic or nonmagnetic"], "caution": "Some of these results are doubtful; see the notes after them.", "electron_barrier_eV": 0.71, "hole_barrier_eV": 3.91, "hse06_band_gap_eV": 4.62, "interface_energy_J_per_m2": 0.47, "interface_energy_with_no_reservoir_J_per_m2": 2.25, "values_are": "means over the cells", "cells_without_a_result": 0, "barrier_standard_error_eV": 0.27, "barrier_standard_error_is": "from the 0.27 eV by which such a contact's cells usually scatter", "chemical_potentials_against_the_elements_eV": {"Ga": -2.59, "O": -1.72, "Co": -0.15, "B": -0.3}, "cells": [{"contact_face": "(100)", "contact_strains_percent": [1.4, 1.3], "area_angstrom2": 43.0, "formula": "B26Co40Ga41O66", "electron_barrier_eV": 0.71, "hole_barrier_eV": 3.91, "interface_energy_J_per_m2": 0.47, "rough_electron_barriers_at_the_semiconductors_upper_and_lower_faces_from_the_field_in_its_middle_eV": [0.48, 0.94], "k_mesh": [6, 4, 1], "largest_force_eV_per_angstrom": 0.191, "relaxation_settled": true, "thickest_mixed_layer_angstrom": 0.4, "contact_atoms": 66, "contact_atoms_over_3.6_angstrom_from_the_semiconductors": 40, "structure_from_the_learned_potential": {"lattice_angstrom": [[4.984, 0.0, 0.0], [0.0, 8.633, 0.0], [0.605, 2.57, 37.682]], "species": ["Co", "Co", "Co", "Co", "B", "B", "B", "B", "Co", "Co", "Co", "Co", "Co", "Co", "Co", "Co", "B", "B", "B", "B", "B", "O", "O", "O", "O", "O", "O", "Ga", "Ga", "Ga", "Ga", "O", "O", "O", "O", "O", "O", "Ga", "Ga", "Ga", "Ga", "O", "O", "O", "O", "O", "O", "Ga", "Ga", "Ga", "Ga", "O", "O", "O", "O", "O", "O", "Ga", "Ga", "Ga", "Ga", "O", "O", "O", "O", "O", "O", "Ga", "Ga", "Ga", "Ga", "O", "O", "O", "O", "O", "O", "Ga", "Ga", "Ga", "Ga", "O", "O", "O", "O", "O", "O", "Ga", "Ga", "Ga", "Ga", "O", "O", "O", "O", "O", "O", "Ga", "Ga", "Ga", "Ga", "O", "O", "O", "O", "O", "O", "Ga", "Ga", "Ga", "Ga", "O", "O", "O", "O", "O", "O", "Ga", "Ga", "Ga", "Ga", "O", "O", "O", "O", "O", "O", "B", "B", "B", "B", "B", "Ga", "Co", "Co", "Co", "Co", "Co", "Co", "Co", "Co", "B", "B", "B", "B", "Co", "Co", "Co", "Co", "Co", "Co", "Co", "Co", "B", "B", "B", "B", "Co", "Co", "Co", "Co", "Co", "Co", "Co", "Co", "B", "B", "B", "B", "Co", "Co", "Co", "Co"], "cartesian_positions_angstrom": [[4.312, 4.425, -16.045], [0.985, 6.558, -15.928], [0.985, 2.272, -15.92], [4.414, 0.11, -15.702], [2.623, 5.365, -15.276], [2.609, 3.474, -15.27], [2.776, 7.809, -14.938], [2.779, 1.027, -14.915], [0.982, 4.412, -14.408], [4.476, 6.638, -14.044], [1.049, 0.102, -13.989], [4.536, 2.221, -13.945], [2.054, 6.481, -13.728], [3.58, 4.401, -13.736], [2.067, 2.356, -13.696], [3.477, 0.068, -13.193], [0.323, 4.087, -12.639], [0.554, 7.441, -12.553], [0.547, 1.315, -12.498], [3.432, 5.854, -12.462], [3.427, 2.969, -12.401], [3.149, 8.584, -11.305], [0.625, 4.216, -11.346], [0.847, 7.129, -11.294], [0.751, 1.52, -11.197], [3.359, 5.88, -11.145], [3.37, 2.845, -11.084], [2.474, 1.359, -10.297], [0.063, 5.728, -10.23], [2.556, 7.259, -9.978], [4.965, 2.844, -9.829], [1.585, 5.787, -9.056], [1.703, 2.743, -8.998], [4.232, 7.061, -8.971], [1.744, 0.089, -8.974], [4.267, 4.418, -8.963], [4.009, 1.429, -8.953], [2.488, 4.32, -8.181], [0.009, 8.616, -8.149], [2.502, 1.432, -7.512], [4.968, 5.762, -7.487], [0.986, 4.319, -6.756], [3.251, 3.013, -6.749], [3.232, 5.624, -6.741], [0.762, 7.319, -6.732], [0.76, 1.306, -6.737], [3.48, 8.625, -6.723], [0.003, 2.878, -5.904], [2.492, 7.195, -5.893], [4.982, 0.003, -5.297], [2.495, 4.316, -5.309], [1.736, 8.505, -4.491], [4.225, 1.573, -4.495], [1.515, 2.876, -4.501], [4.234, 4.19, -4.502], [1.733, 5.883, -4.496], [4.006, 7.189, -4.494], [2.492, 1.439, -3.657], [0.0, 5.755, -3.657], [0.0, 2.878, -3.064], [2.492, 7.194, -3.064], [0.757, 4.445, -2.24], [3.249, 2.75, -2.24], [0.979, 1.439, -2.24], [3.249, 0.128, -2.24], [0.757, 7.066, -2.24], [3.471, 5.755, -2.24], [2.492, 4.316, -1.417], [0.0, 0.0, -1.417], [2.492, 1.439, -0.823], [0.0, 5.755, -0.823], [4.228, 1.311, 0.0], [1.736, 3.006, 0.0], [4.005, 4.316, 0.0], [1.736, 5.627, 0.0], [4.228, 7.322, 0.0], [1.513, 8.633, 0.0], [0.0, 2.878, 0.823], [2.492, 7.194, 0.823], [2.492, 4.316, 1.417], [4.984, 8.633, 1.417], [3.249, 5.884, 2.24], [0.757, 4.188, 2.24], [3.471, 2.878, 2.24], [0.757, 1.567, 2.24], [3.249, 8.505, 2.24], [0.979, 7.194, 2.24], [0.0, 5.755, 3.064], [2.492, 1.439, 3.064], [0.0, 2.878, 3.657], [2.492, 7.194, 3.657], [1.73, 2.748, 4.5], [4.228, 4.446, 4.508], [1.513, 5.764, 4.508], [4.227, 7.063, 4.512], [1.741, 0.12, 4.5], [4.007, 1.442, 4.503], [2.485, 4.318, 5.302], [4.99, 8.633, 5.302], [-0.012, 5.761, 5.905], [2.503, 1.433, 5.89], [0.773, 1.284, 6.72], [3.244, 3.016, 6.731], [3.474, 8.626, 6.744], [0.977, 4.331, 6.744], [3.235, 5.634, 6.774], [0.748, 7.314, 6.783], [0.006, 2.856, 7.442], [2.494, 7.208, 7.546], [4.982, 8.597, 8.163], [2.477, 4.348, 8.168], [4.216, 1.538, 8.912], [1.52, 2.86, 8.924], [4.215, 4.252, 8.999], [1.746, 8.524, 9.024], [3.968, 7.184, 9.055], [1.655, 5.885, 9.067], [2.528, 1.463, 9.836], [4.904, 5.76, 9.954], [0.016, 2.884, 10.178], [2.382, 7.172, 10.342], [3.396, 2.651, 11.072], [0.972, 1.454, 11.099], [0.805, 4.341, 11.219], [0.626, 7.124, 11.287], [3.31, 5.771, 11.351], [3.07, 8.534, 11.445], [0.936, 1.418, 12.411], [1.042, 4.202, 12.524], [0.284, 7.473, 12.538], [3.314, 5.756, 12.699], [3.303, 8.42, 12.76], [3.278, 2.847, 12.845], [4.985, 0.488, 13.805], [1.213, 2.676, 13.854], [4.824, 4.757, 13.924], [1.482, 7.05, 13.971], [3.944, 6.996, 14.118], [2.356, 4.807, 14.199], [2.477, 0.611, 14.412], [4.117, 2.624, 14.923], [0.759, 5.801, 15.354], [0.839, 8.205, 15.427], [0.766, 1.483, 15.487], [0.726, 3.864, 15.507], [4.085, 0.511, 16.19], [2.292, 2.69, 16.221], [2.492, 6.992, 16.224], [3.992, 4.822, 16.235], [4.852, 2.681, 17.133], [4.94, 6.976, 16.852], [1.63, 0.504, 17.046], [1.576, 4.874, 17.009], [3.202, 3.728, 17.839], [3.283, 8.11, 17.781], [3.226, 1.618, 17.837], [3.258, 5.884, 17.795], [1.602, 2.672, 18.665], [1.618, 6.996, 18.537], [4.87, 4.788, 18.622], [4.886, 0.563, 18.617], [2.407, 4.834, 19.417], [2.418, 0.515, 19.42], [4.097, 2.674, 19.488], [4.137, 6.995, 19.291], [0.723, 5.799, 20.16], [0.773, 1.649, 20.266], [0.768, 3.705, 20.265], [0.732, 8.175, 20.153], [4.082, 4.761, 21.114], [4.093, 0.588, 21.091], [2.341, 6.986, 20.828], [2.457, 2.675, 21.134]]}, "structure_relaxed_in_r2scan": {"lattice_angstrom": [[4.984, 0.0, 0.0], [0.0, 8.633, 0.0], [0.576, 2.529, 37.782]], "species": ["Co", "Co", "Co", "Co", "B", "B", "B", "B", "Co", "Co", "Co", "Co", "Co", "Co", "Co", "Co", "B", "B", "B", "B", "B", "O", "O", "O", "O", "O", "O", "Ga", "Ga", "Ga", "Ga", "O", "O", "O", "O", "O", "O", "Ga", "Ga", "Ga", "Ga", "O", "O", "O", "O", "O", "O", "Ga", "Ga", "Ga", "Ga", "O", "O", "O", "O", "O", "O", "Ga", "Ga", "Ga", "Ga", "O", "O", "O", "O", "O", "O", "Ga", "Ga", "Ga", "Ga", "O", "O", "O", "O", "O", "O", "Ga", "Ga", "Ga", "Ga", "O", "O", "O", "O", "O", "O", "Ga", "Ga", "Ga", "Ga", "O", "O", "O", "O", "O", "O", "Ga", "Ga", "Ga", "Ga", "O", "O", "O", "O", "O", "O", "Ga", "Ga", "Ga", "Ga", "O", "O", "O", "O", "O", "O", "Ga", "Ga", "Ga", "Ga", "O", "O", "O", "O", "O", "O", "B", "B", "B", "B", "B", "Ga", "Co", "Co", "Co", "Co", "Co", "Co", "Co", "Co", "B", "B", "B", "B", "Co", "Co", "Co", "Co", "Co", "Co", "Co", "Co", "B", "B", "B", "B", "Co", "Co", "Co", "Co", "Co", "Co", "Co", "Co", "B", "B", "B", "B", "Co", "Co", "Co", "Co"], "cartesian_positions_angstrom": [[4.269, 4.451, -16.002], [1.0, 6.609, -15.87], [0.962, 2.289, -15.912], [4.321, 0.131, -15.791], [2.608, 5.417, -15.18], [2.589, 3.487, -15.208], [2.665, 7.802, -14.924], [2.698, 1.073, -14.937], [0.915, 4.424, -14.362], [4.297, 6.59, -14.173], [1.014, 0.134, -14.052], [4.447, 2.212, -14.0], [1.875, 6.502, -13.53], [3.532, 4.379, -13.648], [1.969, 2.354, -13.637], [3.565, 0.056, -13.144], [0.227, 4.021, -12.586], [0.329, 7.564, -12.611], [0.513, 1.283, -12.487], [3.323, 5.744, -12.393], [3.31, 3.008, -12.337], [3.136, 8.548, -11.194], [0.601, 4.154, -11.287], [0.858, 6.999, -11.5], [0.701, 1.469, -11.162], [3.35, 5.859, -11.078], [3.328, 2.824, -11.02], [2.429, 1.338, -10.286], [0.092, 5.714, -10.27], [2.61, 7.259, -9.923], [4.941, 2.832, -9.836], [1.588, 5.79, -9.064], [1.675, 2.731, -8.956], [4.282, 7.052, -8.953], [1.737, 0.075, -8.927], [4.27, 4.419, -8.928], [4.001, 1.432, -8.9], [2.489, 4.31, -8.193], [0.008, 8.623, -8.133], [2.503, 1.434, -7.51], [4.967, 5.757, -7.505], [0.989, 4.326, -6.737], [3.246, 3.014, -6.718], [3.232, 5.629, -6.732], [0.754, 7.308, -6.702], [0.767, 1.303, -6.701], [3.477, 8.625, -6.697], [0.005, 2.881, -5.906], [2.489, 7.192, -5.892], [4.982, 0.002, -5.294], [2.496, 4.317, -5.319], [1.732, 8.502, -4.469], [4.226, 1.572, -4.475], [1.514, 2.882, -4.482], [4.233, 4.191, -4.488], [1.737, 5.879, -4.479], [4.006, 7.192, -4.473], [2.492, 1.439, -3.657], [0.0, 5.755, -3.657], [0.0, 2.878, -3.064], [2.492, 7.194, -3.064], [0.757, 4.445, -2.24], [3.249, 2.75, -2.24], [0.979, 1.439, -2.24], [3.249, 0.128, -2.24], [0.757, 7.066, -2.24], [3.471, 5.755, -2.24], [2.492, 4.316, -1.417], [0.0, 0.0, -1.417], [2.492, 1.439, -0.823], [0.0, 5.755, -0.823], [4.228, 1.311, 0.0], [1.736, 3.006, 0.0], [4.005, 4.316, 0.0], [1.736, 5.627, 0.0], [4.228, 7.322, 0.0], [1.513, 8.633, 0.0], [0.0, 2.878, 0.823], [2.492, 7.194, 0.823], [2.492, 4.316, 1.417], [4.984, 8.633, 1.417], [3.249, 5.884, 2.24], [0.757, 4.188, 2.24], [3.471, 2.878, 2.24], [0.757, 1.567, 2.24], [3.249, 8.505, 2.24], [0.979, 7.194, 2.24], [0.0, 5.755, 3.064], [2.492, 1.439, 3.064], [0.0, 2.878, 3.657], [2.492, 7.194, 3.657], [1.733, 2.75, 4.477], [4.226, 4.45, 4.487], [1.512, 5.763, 4.486], [4.23, 7.064, 4.493], [1.74, 0.121, 4.481], [4.006, 1.435, 4.48], [2.485, 4.32, 5.304], [4.991, 8.632, 5.308], [-0.013, 5.765, 5.909], [2.508, 1.429, 5.893], [0.77, 1.286, 6.688], [3.253, 3.016, 6.692], [3.476, 8.614, 6.721], [0.983, 4.331, 6.71], [3.232, 5.641, 6.75], [0.753, 7.318, 6.761], [0.01, 2.861, 7.431], [2.494, 7.207, 7.564], [4.989, 8.596, 8.171], [2.481, 4.346, 8.173], [4.205, 1.534, 8.876], [1.524, 2.846, 8.868], [4.234, 4.258, 8.931], [1.754, 8.521, 9.0], [3.989, 7.18, 9.041], [1.672, 5.894, 9.046], [2.532, 1.456, 9.872], [4.915, 5.752, 9.965], [0.016, 2.873, 10.129], [2.4, 7.18, 10.356], [3.387, 2.716, 11.004], [0.949, 1.467, 11.051], [0.796, 4.34, 11.124], [0.678, 7.155, 11.291], [3.342, 5.799, 11.324], [3.093, 8.598, 11.376], [0.883, 1.476, 12.382], [0.806, 4.143, 12.456], [0.268, 7.654, 12.485], [3.505, 5.742, 12.683], [3.43, 8.524, 12.69], [3.211, 3.178, 12.737], [5.0, 0.481, 13.759], [1.245, 2.701, 13.831], [4.765, 4.762, 13.884], [1.515, 6.988, 13.886], [3.971, 7.011, 14.135], [2.341, 4.82, 14.43], [2.507, 0.598, 14.42], [4.016, 2.589, 14.824], [0.658, 5.844, 15.371], [0.746, 8.146, 15.418], [0.742, 1.47, 15.438], [0.688, 3.851, 15.475], [4.056, 0.48, 16.218], [2.268, 2.676, 16.265], [2.396, 6.996, 16.163], [3.986, 4.822, 16.262], [4.828, 2.662, 17.082], [4.868, 6.975, 16.947], [1.569, 0.491, 17.047], [1.541, 4.864, 17.028], [3.174, 3.736, 17.857], [3.218, 8.055, 17.816], [3.189, 1.587, 17.844], [3.208, 5.918, 17.828], [1.553, 2.665, 18.703], [1.555, 6.985, 18.627], [4.832, 4.807, 18.679], [4.842, 0.523, 18.676], [2.351, 4.82, 19.453], [2.363, 0.513, 19.463], [4.041, 2.664, 19.501], [4.064, 6.983, 19.402], [0.686, 5.828, 20.26], [0.717, 1.596, 20.315], [0.702, 3.731, 20.309], [0.7, 8.133, 20.263], [4.02, 4.778, 21.17], [4.053, 0.547, 21.138], [2.316, 6.986, 20.982], [2.377, 2.66, 21.178]]}}], "notes_on_the_results": {"notes": ["in cell 1 the two interfaces together hold much more O than the semiconductor's formula gives, as the search could add and remove atoms; a real contact with less O to draw on could have another barrier", "the search could add or remove atoms at the chemical potentials given, as if from a reservoir, and the interface energy includes what that gained; had the two crystals been their only source, with pure elements left over, the same cells would give 2.25 J/m², or less if those elements reacted in turn"]}, "run_times": ["structure search with the learned potential PET-MAD (173 atoms): 972 s on 16 vCPUs (AMD EPYC).", "r²SCAN relaxation in our DFT code (173 atoms): 1,810 s on 16 vCPUs (AMD EPYC).", "r²SCAN single point in our DFT code (173 atoms): 2,161 s on 60 vCPUs (AMD EPYC)."]}